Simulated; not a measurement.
{"formula": "Ti2O3", "space_group": "C2/m", "property": "orbital make-up of the electronic states", "method": {"name": "r²SCAN+U (U = 1.4 eV on Ti), with Löwdin's projections of the states", "program": "our DFT code", "known_error": "In our tests on eleven compounds of Cr to Ni, VASP's U, which acts on other orbitals than our DFT code's, gave the d states 1 to 9 points more of the valence edge, in one made the lowest empty state another band's, and moved the d states' centre up by up to 0.4 eV and the anion's p down by up to 0.6 in the five where those were compared, while another choice of orbitals often changes a share by 10 to 60% of itself."}, "notes": ["Our DFT code projects the states on free atoms' orbitals, made orthogonal by Löwdin's method, and our own script averages over energy, so counts and shares are approximate.", "A shell's centre is the mean energy of the middle 80% of its filled states, over all its element's atoms, and its marks are the means around their 10% and 90% points. Its count includes its share of the bonds, so a formally empty shell has one too.", "What a shell has below the lowest energy that is counted, as in the 2s bands of N, O and F, is left out, so its count can be short.", "Energies are from the valence-band top, and states are counted down to −12 eV. A shell may have gaps between its marks, so its centre is a mean and needn't be a level. Weight in a distant band can pull a mark far out, and the centre too.", "The U lowers the filled states of the shell that it acts on and raises the empty ones, so these figures depend on its size.", "The shares of the highest filled and the lowest empty state are means over any states that are degenerate with them. Those within 0.3 eV can differ, since a flatter band nearby can outweigh that state.", "The rest of the states lies in shells that aren't named, such as most elements' outer s, or in no orbital, as between the atoms. Most metals' empty p shells aren't projected on, so their neighbours' counts and shares take in part of that weight.", "The remaining notes are on the crystal's structure and ground state.", "r²SCAN+U can choose the wrong magnetic order, or give one to a crystal that really has none.", "A U can give moments to a compound with one d electron that really has none, as it does the metal SrVO₃, and VO₂, whose ions really pair."], "caution": "The crystal's structure or ground state is in some doubt; see the notes after the results.", "structure": {"cell": {"a": 11.485, "b": 3.039, "c": 6.629, "beta": 106.42}, "sites": [["Ti", "4i", 0.1422, 0, 0.3242], ["Ti", "4i", 0.3542, 0, 0.1769], ["O", "4i", 0.162, 0, 0.0397], ["O", "4i", 0.2058, 0, 0.6373], ["O", "4i", 0.4759, 0, 0.7098]], "relaxed_in": "r²SCAN+U (U = 1.4 eV on Ti)", "starting_structure": "a calculated one from the Open Quantum Materials Database"}, "values": {"filled_shells": {"Ti 3d": {"electrons_per_atom": 2.1, "centre_eV": -3.34, "lower_mark_eV": -6.5, "upper_mark_eV": -0.1}, "O 2p": {"electrons_per_atom": 5.0, "centre_eV": -5.01, "lower_mark_eV": -6.6, "upper_mark_eV": -3.6}}, "shares_within_0.3_eV_of_the_valence_band_top_percent": {"Ti 3d": 87, "O 2p": 12, "the rest": 1}, "shares_within_0.3_eV_of_the_conduction_band_bottom_percent": {"Ti 3d": 94, "O 2p": 4, "the rest": 2}, "shares_of_the_highest_filled_state_percent": {"Ti 3d": 87, "O 2p": 12, "the rest": 1}, "shares_of_the_lowest_empty_state_percent": {"Ti 3d": 95, "O 2p": 3, "the rest": 2}}, "ground_state": {"method": "r²SCAN+U", "program": "our DFT code", "energy_above_hull_meV_per_atom": 9, "magnetic_order": "antiferromagnetic"}, "notes_on_the_results": {"notes": ["The remaining notes are on the crystal's structure and ground state.", "The crystal lies 9 meV per atom above another structure of this formula, one from OQMD in space group Immm.", "The electrons with a U may settle in several states, and this is the lowest that a search found in this cell."]}, "run_times": {"this_property": ["Our DFT code, r²SCAN+U single point with density of states (20 atoms, 100 k-points, 900-point k-mesh for the density of states, spin-polarised): 2.6 min on 16 vCPUs (AMD EPYC)."]}}